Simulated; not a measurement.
{"formula": "La3Y13O24", "space_group": "P1", "property": "large polarons", "method": {"name": "r²SCAN, by Fröhlich's model and Feynman's solution of it, from the band masses, the Born charges and the vibrations at Γ", "program": "dft", "known_error": "In our tests on six simple semiconductors and halides, the electrons' coupling lay within 20% of the value that follows from measurements in five (listed by Devreese, arXiv:cond-mat/0004497) and was half of it in CuCl (whose measured phonon we took from memory), and holes, edges of d or f bands and compounds of Pb, Bi or Po weren't tested."}, "notes": ["Masses are in electron masses, at the polar phonons' energy from each band edge, and α is the Fröhlich coupling. The model leaves out short-range forces, which can trap a carrier whatever its α.", "Here k is in the reciprocal vectors of the cell that is given.", "The remaining notes are on the crystal's structure and ground state.", "The gap in r²SCAN is typically 20 to 30% too narrow, by our tests."], "values": {"electron_frohlich_coupling": 2.09, "electron_polaron_binding_meV": 152, "electron_polaron_mass_m_e": 0.98, "hole_frohlich_coupling": null, "hole_polaron_binding_meV": null, "hole_polaron_mass_m_e": null, "mean_longitudinal_polar_phonon_meV": 71}, "structure": {"cell": {"a": 9.263, "b": 9.329, "c": 9.332, "alpha": 109.59, "beta": 109.28, "gamma": 109.35}, "sites": [["La", "1a", 0, 0, 0], ["La", "1a", 0.0277, 0.2178, 0.7434], ["La", "1a", 0.8031, 0.5248, 0.7754], ["Y", "1a", 0.0298, 0.7141, 0.2499], ["Y", "1a", 0.0654, 0.5035, 0.5595], ["Y", "1a", 0.251, 0.4723, 0.2846], ["Y", "1a", 0.2784, 0.2477, 0.5244], ["Y", "1a", 0.2828, 0.7508, 0.0289], ["Y", "1a", 0.315, 0.0319, 0.7738], ["Y", "1a", 0.4907, 0.9922, 0.4887], ["Y", "1a", 0.5254, 0.7843, 0.8089], ["Y", "1a", 0.5292, 0.2795, 0.3062], ["Y", "1a", 0.5603, 0.4986, 0.061], ["Y", "1a", 0.7414, 0.9621, 0.2731], ["Y", "1a", 0.7752, 0.7443, 0.5192], ["Y", "1a", 0.777, 0.2506, 0.036], ["O", "1a", 0.0053, 0.2168, 0.4729], ["O", "1a", 0.0113, 0.491, 0.3025], ["O", "1a", 0.0199, 0.2714, 0.0092], ["O", "1a", 0.0481, 0.9669, 0.7537], ["O", "1a", 0.0521, 0.4916, 0.7968], ["O", "1a", 0.0568, 0.7879, 0.05], ["O", "1a", 0.2348, 0.9761, 0.4935], ["O", "1a", 0.2585, 0.221, 0.2672], ["O", "1a", 0.2725, 0.7852, 0.7898], ["O", "1a", 0.2908, 0.716, 0.2663], ["O", "1a", 0.3218, 0.2912, 0.7936], ["O", "1a", 0.3216, 0.5208, 0.5624], ["O", "1a", 0.5067, 0.7047, 0.0151], ["O", "1a", 0.5075, 0.5187, 0.2849], ["O", "1a", 0.5156, 0.0172, 0.2525], ["O", "1a", 0.5337, 0.2354, 0.0565], ["O", "1a", 0.5392, 0.2655, 0.5557], ["O", "1a", 0.5539, 0.0152, 0.757], ["O", "1a", 0.7268, 0.7386, 0.744], ["O", "1a", 0.7357, 0.9749, 0.5239], ["O", "1a", 0.7688, 0.4758, 0.9984], ["O", "1a", 0.7748, 0.0185, 0.0664], ["O", "1a", 0.8069, 0.5049, 0.5045], ["O", "1a", 0.8188, 0.7588, 0.2952]], "relaxed_in": "r²SCAN", "starting_structure": "a guess, made by putting other elements into another crystal's structure, and relaxing or resizing it with learned potentials"}, "ground_state": {"method": "r²SCAN", "program": "dft", "energy_above_hull_meV_per_atom": 16, "magnetic_order": "none"}, "notes_on_the_results": {"notes": ["ε∞ is 3.82 and ε₀ is 13.7, and 1/ε∞ − 1/ε₀, as a mean over directions, is 0.189. The longitudinal polar modes that screen most lie at about 70 meV.", "Electrons, at Γ: the conductivity mass is 0.66, and α uses ⟨√m⟩² = 0.63. Summed over the polar modes, α is 2.09, and with a mean phonon of 71 meV the length √(ħ/2mω) is 9.3 Å. The polaron is bound by 152 meV, and its mass is 0.98.", "Holes, at a point near k = (−0.15, 0.33, 0.39): the conductivity mass is 8.0, and α uses ⟨√m⟩² = 6.9. Summed over the polar modes, α is 6.94, and with a mean phonon of 71 meV the length √(ħ/2mω) is 2.8 Å. The polaron is bound by 567 meV, and its mass is 120. By direction and band, the masses run from about 2.6 to 19 or more, so one mass stands for them only roughly. The polaron's binding and mass are unsure, since so strongly coupled a carrier may well trap itself and hop, which a large polaron's model doesn't describe. Many carriers would lie further from the edge than the band was followed, so the conductivity mass and the polaron's mass are rough. None of these numbers for the holes counts as a value, since in some directions their band turns back short of the energy at which its mass is fitted, so that the fitted masses jump from one direction to the next.", "Each band within 0.12 eV of an edge is calculated out to 0.4 Å⁻¹ from it, and interpolated smoothly between the calculated directions. The conductivity mass is from the carriers' mean squared speed in those bands, by Boltzmann's weights. Their kT is set to two fifths of the phonons' energy, so that a parabolic band's current would be carried at that energy.", "For the coupling and the range of masses, a band is taken as a parabola in each direction, which understates α and the polaron's mass where it flattens further out. Where it doesn't reach the phonons' energy, the parabola is fitted where it comes nearest to that, and is rough. In the coupling, a split-off band counts by its Boltzmann factor at 300 K, or is left out if it's over 0.04 eV away and flat in some direction. A polaron's mass is the conductivity mass times the factor that Feynman's whole solution gives for the ellipsoid that best fits its band."]}, "run_times": {"this_property": ["r²SCAN DFPT Γ-point phonons, permittivity and Born charges with their ground state (40 atoms, 3×3×3 k-mesh, further k-points of its own for the field's response): 16 min on 16 vCPUs (Intel Xeon).", "r²SCAN single point with band energies, 3 runs (40 atoms, 3×3×3 k-mesh): from 66 s (bands at 1 k-point) to 5.6 min (bands at 393 k-points) on 16 vCPUs (Intel Xeon), summing to 9.6 min.", "Together these used 6.7 vCPU-hours."]}}